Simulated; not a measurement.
{"formula": "Y6Ag5Au", "space_group": "Cmmm", "property": "optical response and colour of a metal", "method": {"name": "r²SCAN", "program": "dft", "known_error": "In our tests on 21 metals, its reflectance near 633 nm missed the measured one by 4 percentage points in the median, but by 19 to 28 in copper, TiN and AuAl₂, and in an earlier test by 38 in VN."}, "notes": ["The spectrum is that of independent particles, without local fields or spin–orbit coupling. The free electrons' damping isn't calculated, but taken as 0.1 eV. The transitions between bands are smeared by 0.1 eV, and their lifetimes, which would smooth peaks and dips, are left out.", "A reflectance is a flat surface's at normal incidence, and the colour is that of its mirror reflection in daylight. They and ε are means over polarisations. The film is free-standing and has that mean ε, and the sunlight is AM1.5G. The sphere is far smaller than the wavelength, and a value for a range is a mean over photon energy.", "r²SCAN puts the filled d bands of Ag too high, so any transitions from them begin too low, in a true metal by some tenths of an eV.", "The lowest plasmon is taken as the first energy at which ε₁ rises through zero with an ε₂ under 2, or under 5 if that zero is sharp. The strongest peak of energy loss can lie far higher. Over 8 eV ε₁ often grazes zero, so the plasmon can be many eV wide, and another zero could have counted. Its energy hasn't been tested against measurement."], "structure": {"cell": {"a": 5.11, "b": 15.344, "c": 7.238}, "sites": [["Y", "4k", 0, 0, 0.2539], ["Y", "8n", 0, 0.3352, 0.2507], ["Ag", "2b", 0.5, 0, 0], ["Ag", "4i", 0, 0.1662, 0], ["Ag", "4j", 0, 0.1715, 0.5], ["Au", "2c", 0.5, 0, 0.5]], "relaxed_in": "r²SCAN", "starting_structure": "a calculated one from the Alexandria database"}, "values": {"unscreened_plasma_energy_of_free_electrons_eV": 4.59, "least_unscreened_plasma_energy_over_polarisations_eV": 4.47, "polarisation_of_plasmon_and_onset": "none, as they are those of the mean ε", "lowest_plasmon_eV": 11.48, "interband_onset_eV": null, "reflectance_percent": {"450 nm": 33, "550 nm": 39, "633 nm": 52, "650 nm": 55}, "permittivity_at_633_nm": {"ε1": -3.8, "ε2": 6.1}, "interband_ε2": {"0.5 eV": 60, "0.75 eV": 53, "1 eV": 23, "1.25 eV": 9.9, "1.5 eV": 6.5, "2 eV": 5.8, "3 eV": 5.4, "5 eV": 5.5}, "plasmonic_quality_−ε1/ε2_at_633_nm": 0.63, "colour_CIELAB": {"L*": 70, "a*": 7, "b*": 10, "C*": 12}, "sunlight_absorbed_by_an_opaque_piece_percent": 38, "daylight_through_a_10_nm_film_percent": 54, "width_of_hyperbolic_range_eV": 0.0, "absorption_of_a_small_sphere_in_water_um2_per_um3": {"400 to 700 nm": 34, "700 to 1350 nm": 7.2}, "mean_interband_ε2_from_800_to_2500_nm": 29}, "ground_state": {"method": "r²SCAN", "program": "dft", "energy_above_hull_meV_per_atom": 1, "magnetic_order": "none"}, "notes_on_the_results": {"notes": ["The free electrons' plasma energy is 4.59 eV (4.6 along a, 4.6 along b and 4.5 along c). The mean ε₁ first rises through zero at 2.68 eV, but with an ε₂ of 6.3 that is too damped to count as a plasmon. The lowest zero that is sharp, or has little loss, is the plasmon at 11.48 eV.", "Up to 8 eV, the mean ε₂ of the transitions between bands has local peaks of 8.8 at 4.4 eV and 7.1 at 6.0 eV. It is already over 1 at 0.3 eV, the lowest energy that is looked at, so no onset is given. A clear window, in which it stays under 1 just above the plasmon, is looked for only where the plasmon lies under 5 eV.", "Between 0.5 and 5 eV, a small sphere of it in water absorbs with its most prominent peak at 2.15 eV, where its cross-section for each volume is 36 μm² per μm³ and ε is −2.1 + 6.0i. By 5 eV that cross-section has risen further, to 78. The sphere's plasmon needs ε₁ near −3.5 and a small ε₂.", "From 6.06 eV to 6.17 eV, ε₁ is negative for one polarisation and positive for another, and that is the widest of several such stretches. But to count as hyperbolic it has to be larger in size than ε₂ in both, and no such range is 0.05 eV wide. Within that stretch it comes nearest at 6.14 eV, where ε is −0.23 + 7.2i along a, 0.18 + 7.2i along b and −0.17 + 6.9i along c."]}, "run_times": {"this_property": ["r²SCAN single point with independent-particle optics (12 atoms, 192 k-points, 96-point k-mesh for the optics, 202 bands, k·p interpolation between the k-points): 2.9 min on 4 vCPUs (AMD EPYC)."]}}